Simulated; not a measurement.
{"formula": "Na5TlO4", "space_group": "Pbca", "property": "effective masses", "method": {"name": "r²SCAN without spin–orbit coupling or phonons, as the bare bands' conductivity masses, averaged over each edge's carriers at 300 K", "program": "The DFT code and BoltzTraP2 26.3.1", "known_error": "We have no test on bands as narrow as its holes', whose masses depend strongly on the functional, and whose real carriers often hop as small polarons, while in our tests the electrons' masses of 12 semiconductors were 8% off HSE06's."}, "notes": ["A carrier's mass is the harmonic mean over directions.", "The distance to the next band is the least at one k-point, among the states within 0.1 eV of the edge.", "A density-of-states mass gives the effective density of states at 300 K, and can lie under the conductivity mass where a band isn't parabolic.", "The remaining notes are on the crystal's structure and ground state.", "The gap in r²SCAN is typically 20 to 30% too narrow, by our tests."], "caution": "The crystal's structure or ground state is in some doubt; see the notes after the results.", "values": {"electron_mass_mₑ": 0.42, "electron_masses_by_direction_mₑ": {"along a": 0.41, "along c": 0.42, "along b": 0.42}, "electron_density_of_states_mass_mₑ": 0.4, "effective_density_of_conduction_states_at_300_K_per_cm3": 6.4e+18, "conduction_bottom_at": "Γ", "distance_to_the_next_conduction_band_eV": 1.15, "hole_mass_mₑ": 33, "hole_masses_by_direction_mₑ": {"along c": 32, "along a": 33, "along b": 34}, "hole_density_of_states_mass_mₑ": 18, "effective_density_of_valence_states_at_300_K_per_cm3": 1.9e+21, "valence_top_at": "Γ", "distance_to_the_next_valence_band_eV": 0.0}, "structure": {"cell": {"a": 10.7, "b": 10.757, "c": 10.726}, "sites": [["Na", "8c", 0.1021, 0.1507, 0.1235], ["Na", "8c", 0.1045, 0.6602, 0.8822], ["Na", "8c", 0.1266, 0.6189, 0.1505], ["Na", "8c", 0.1453, 0.1087, 0.3897], ["Na", "8c", 0.1621, 0.6167, 0.6086], ["Tl", "8c", 0.117, 0.1138, 0.8496], ["O", "8c", 0.0005, 0.2442, 0.96], ["O", "8c", 0.0194, 0.5062, 0.7498], ["O", "8c", 0.2393, 0.2453, 0.753], ["O", "8c", 0.2442, 0.0416, 0.9918]], "relaxed_in": "r²SCAN", "starting_structure": "a calculated one from the Materials Project"}, "ground_state": {"method": "r²SCAN", "program": "dft", "energy_above_hull_meV_per_atom": 0, "magnetic_order": "none"}, "notes_on_the_results": {"notes": ["The remaining notes are on the crystal's structure and ground state.", "Learned potentials relaxed some other structures of this formula and put them higher, and DFT didn't calculate them, so one may still be lower."]}, "run_times": {"this_property": ["r²SCAN single point with band energies, 6 runs (80 atoms, 3×3×3 k-mesh): from 27 s (bands at 4 k-points) to 11 min (bands at 320 k-points) on 16 vCPUs (Intel Xeon), summing to 25 min.", "BoltzTraP2, band interpolation and Boltzmann transport (80 atoms, 41 bands, 191 irreducible k-points): 10 s on 4 vCPUs (AMD EPYC).", "Together these used 6.6 vCPU-hours."]}}